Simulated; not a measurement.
{"formula": "NiSeO3", "space_group": "C2/m", "property": "magnetic ordering temperature, exchange couplings and magnons", "method": {"name": "r²SCAN+U+rVV10 (U = 2.4 eV on Ni) fit to collinear orders' energies, with a classical Monte Carlo", "program": "The DFT code and UppASD 6.0.2", "known_error": "On oxides and fluorides with a U it was mostly too low, and came within a quarter of the measured ordering temperature for 7 of 9 in our first test but only 1 of 11 in a second, where it gave 0.1 to 2 times the measured one, and it was far too high for a ferromagnetic iodide."}, "notes": ["The couplings are from the energies of collinear orders, with the relaxed crystal held. 21 runs were made, in cells of up to 20 atoms. The k-meshes have 40 to 84 points.", "The magnons are from linear spin-wave theory without anisotropy.", "The Curie–Weiss temperature is much rougher than an ordering temperature, and can have the wrong sign where couplings compete.", "A coupling's neighbours are the number of such pairs that an atom of its first site has, on average.", "With the same couplings, quantum spins S would have mean-field and Curie–Weiss temperatures (S + 1)/S times as large as these classical ones.", "With a U the couplings and magnons may still be too strong. Classical spins order too low, which can hide that in the temperature.", "The remaining notes are on the crystal's structure and ground state.", "In our tests on oxides of divalent Mn or Ni, the gap in r²SCAN with a U was mostly too narrow, by up to 1.8 eV.", "r²SCAN+U+rVV10 can choose the wrong magnetic order, or give one to a crystal that really has none."], "caution": "The crystal's structure or ground state is in some doubt; see the notes after the results.", "structure": {"cell": {"a": 6.069, "b": 7.515, "c": 5.9, "beta": 106.21}, "sites": [["Ni", "4e", 0.25, 0.25, 0], ["Se", "4i", 0.2106, 0, 0.3448], ["O", "4i", 0.3392, 0, 0.1171], ["O", "8j", 0.0517, 0.1876, 0.2489]], "relaxed_in": "r²SCAN+U+rVV10 (U = 2.4 eV on Ni)", "starting_structure": "a calculated one from the Alexandria database"}, "values": {"neel_temperature_K": null, "mean_field_temperature_K": 58, "curie_weiss_temperature_K": -55, "model_keeps_the_order": true, "magnon_bandwidth_meV": 16, "fastest_magnon_speed_km_per_s": 8.1, "slowest_magnon_speed_km_per_s": 0.92, "mean_spins_with_what_they_induce_μB": {"Ni": 2.0}, "chief_couplings": [{"pair": "Ni–Ni", "distance_Å": 3.03, "neighbours": 2, "spins": "parallel", "J_meV": 0.27}, {"pair": "Ni–Ni", "distance_Å": 3.76, "neighbours": 2, "spins": "opposed", "J_meV": -6.6}, {"pair": "Ni–Ni", "distance_Å": 4.83, "neighbours": 2, "spins": "opposed", "J_meV": -0.25}, {"pair": "Ni–Ni", "distance_Å": 4.83, "neighbours": 2, "spins": "opposed", "J_meV": -0.09}, {"pair": "Ni–Ni", "distance_Å": 5.83, "neighbours": 2, "spins": "opposed", "J_meV": -0.3}, {"pair": "Ni–Ni", "distance_Å": 5.9, "neighbours": 2, "spins": "opposed", "J_meV": 0.05}, {"pair": "Ni–Ni", "distance_Å": 6.07, "neighbours": 2, "spins": "parallel", "J_meV": -0.08}, {"pair": "Ni–Ni", "distance_Å": 6.94, "neighbours": 2, "spins": "parallel", "J_meV": 0.02}, {"pair": "Ni–Ni", "distance_Å": 6.94, "neighbours": 2, "spins": "parallel", "J_meV": -0.01}, {"pair": "Ni–Ni", "distance_Å": 6.99, "neighbours": 4, "spins": "parallel", "J_meV": -0.02}, {"pair": "Ni–Ni", "distance_Å": 7.19, "neighbours": 2, "spins": "opposed", "J_meV": -0.11}]}, "ground_state": {"method": "r²SCAN+U+rVV10", "program": "dft", "energy_above_hull_meV_per_atom": 90, "magnetic_order": "antiferromagnetic"}, "notes_on_the_results": {"notes": ["They are fitted to E = −Σ J e·e over pairs of unit vectors, so a positive J favours parallel spins. There are 11 couplings, out to 7.2 Å, which take in those of longer bonds. The fit has no separate term for one bond within that reach, at 7.14 Å, so its coupling is either missing or taken in by others. The fit misses the energies by 0.01 meV per spin, where those energies span 15 meV per spin.", "All of one atom's couplings add up to: Ni +14.9 meV. In such a sum each counts as positive where it favours this order. In the model, parallel spins lie 15 meV per spin above this order, with the structure held.", "In the model this order is stable against every small turn, so no spiral, canting or other order lies lower.", "In a classical Monte Carlo (UppASD) it orders at 23 K, against 58 K in mean field. In one direction the order has next to no stiffness, so the Monte Carlo's figure depends much on the shape of the sample that was simulated, and isn't given as a value.", "The remaining notes are on the crystal's structure and ground state.", "The crystal lies 90 meV per atom above another structure of this formula, one from the Materials Project in space group Pnma."]}, "run_times": {"this_property": ["r²SCAN+U+rVV10 single point, 20 runs (spin-polarised): from 7 s (20 atoms, 45 k-points) to 36 s (20 atoms, 48 k-points) on 16 vCPUs, summing to 5.4 min.", "r²SCAN+U+rVV10 single point (10 atoms, 84 k-points, spin-polarised): 23 s on 4 vCPUs (Intel Xeon).", "UppASD, classical Heisenberg Monte Carlo temperature scan with the model's ground state and spin waves (4 spins and 48 couplings per cell, supercells of some thousands of spins): 24 s on 16 vCPUs (AMD EPYC).", "Together these used 94 vCPU-minutes."]}}